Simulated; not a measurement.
{"formula": "Ba2PdPt3Sb4", "space_group": "P-4m2", "property": "electric field gradients and quadrupole couplings", "method": {"name": "r²SCAN", "program": "our DFT code", "known_error": "In our tests on 74 crystals, 83 quadrupole couplings of various elements lay typically 10% from the measured ones, and within 25% four times in five, though small ones can be far off."}, "notes": ["The gradients are for atoms at rest. Vzz is the tensor's principal value of largest size. A coupling is the size of eQVzz/h, for the isotope's tabulated quadrupole moment Q (Stone, IAEA, INDC(NDS)-0833, 2021). A site's number counts its element's sites in the structure's order. The gradients are calculated with harder PAW data than usual, which can change the gradients at elements other than Pt by about a tenth.", "Spin–orbit coupling is left out, which can move the gradients at and beside Pt and Sb. In our tests it moved some heavy elements' by next to nothing, and Bi's in Bi₂Se₃ by over half."], "caution": "Some of these results are doubtful; see the notes after them.", "structure": {"cell": {"a": 4.788, "c": 10.625}, "sites": [["Ba", "2g", 0, 0.5, 0.2444], ["Pd", "1a", 0, 0, 0], ["Pt", "1b", 0.5, 0.5, 0], ["Pt", "2g", 0, 0.5, 0.6187], ["Sb", "1c", 0.5, 0.5, 0.5], ["Sb", "1d", 0, 0, 0.5], ["Sb", "2g", 0, 0.5, 0.8758]], "relaxed_in": "r²SCAN", "starting_structure": "a calculated one from the Alexandria database"}, "values": {"sites": {"Ba": {"Vzz_1e21_V_per_m2": 1.4, "asymmetry": 0.81, "isotope": "137Ba", "quadrupole_coupling_size_MHz": 8.01, "highest_NQR_line_MHz": 4.42}, "Pd": {"Vzz_1e21_V_per_m2": null}, "Sb1": {"Vzz_1e21_V_per_m2": -18.5, "asymmetry": 0.0, "isotope": "121Sb", "quadrupole_coupling_size_MHz": 243, "highest_NQR_line_MHz": 72.9}, "Sb2": {"Vzz_1e21_V_per_m2": -18.3, "asymmetry": 0.0, "isotope": "121Sb", "quadrupole_coupling_size_MHz": 240, "highest_NQR_line_MHz": 72.1}, "Sb3": {"Vzz_1e21_V_per_m2": -5.79, "asymmetry": 0.59, "isotope": "121Sb", "quadrupole_coupling_size_MHz": 76.1, "highest_NQR_line_MHz": 21.5}}}, "ground_state": {"method": "r²SCAN", "program": "our DFT code", "energy_above_hull_meV_per_atom": 0, "magnetic_order": "none"}, "notes_on_the_results": {"notes": ["In 10²¹ V/m², Vzz comes out as +0.48 (asymmetry 0.00) at Pd. That isn't given as a value, since it changes much with the k-points.", "At Pt1, a coarser mesh of k-points changes the gradient by 14%.", "By Löwdin's projections, Pt1's d orbitals hold 9.13 electrons, and dxy + dx²−y² − (dxz + dyz)/2 − dz² is −0.02, with z along the axis of Vzz; Pt2's d orbitals hold 9.07 electrons, and dxy + dx²−y² − (dxz + dyz)/2 − dz² is −0.07, with z along the axis of Vzz. These counts move charge from anions to cations, so they compare only between sites with like neighbours, and to about 0.03 electron. A positive imbalance makes Vzz more positive, but uneven p orbitals, which aren't counted, often outweigh it.", "The gradient at Pt1 and Pt2 is what is left of large parts that cancel. In our repeats of gradients over 0.3 × 10²¹ V/m² that passed our other checks, our DFT code's and VASP's sizes differed by over a quarter at 3 of 36 sites of Pd and 12 of 55 of Pt.", "At Ba, Sb1, Sb2 and Sb3, a coarser mesh of k-points may change the gradient by up to a quarter, or by 0.04 × 10²¹ V/m² where it is small.", "Where the asymmetry is near 1, Vzz's sign and axis say little."]}, "run_times": {"this_property": ["Our DFT code, r²SCAN single point with electric field gradients, 2 runs (10 atoms, 800 eV cutoff): 64 s (768 k-points) and 85 s (1,620 k-points) on 16 vCPUs (AMD EPYC).", "Our DFT code, r²SCAN single point (10 atoms, 384 k-points): 37 s on 4 vCPUs (AMD EPYC).", "Together these used 42 vCPU-minutes."]}}